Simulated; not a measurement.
{"formula": "Ca3Al2As4", "space_group": "C2/c", "property": "point defect", "of": {"defect": "O on As's site", "site": ["As", "8f", 0.1544, 0.088, 0.9381]}, "method": {"name": "r²SCAN supercell at one k-point, searched from several starting structures in PBEsol, corrected for its size, and set against HSE06's band edges", "program": "VASP 6.6.1, with our DFT code for the band edges and the permittivity, and pydefect 0.10.1 for the correction", "known_error": "Twenty donors' levels were 0.15 eV from measured ones on average, but the seven deeper than 0.1 eV were 0.4 off and the worst 1.4; formation energies were 0.5 eV off for Schottky and Frenkel pairs, nearly all in halides, and a like calculation of neutral oxygen vacancies was 0.8 eV off."}, "notes": ["Charges from +1 to −1 were calculated, in a supercell of 54 atoms whose images lie 10.1 Å apart. There, at one mean-value k-point, away from Γ, VASP relaxed eleven defect structures with PBEsol, and then, with r²SCAN, the best at each charge that the defect held. A relaxation stops, often at its first step in the second functional, once it is predicted to gain under 4 meV more in the first or 8 meV in the second, and that gain is counted. One that runs out of steps may have up to 50 meV left. The size correction (after Kumagai and Oba) uses a static permittivity of 14 to 24 by axis. Of two sites it is on the one that is lowest at a charge of +1, by 0.35 eV in PBEsol. Its other charges were started only there, and on another site its levels may differ.", "O₂ is taken as no richer than at 1000 K and 1 bar, and all else is at 0 K.", "Only the nearest neighbours are listed, so longer bonds may be left out.", "The remaining notes are on the crystal's structure and ground state.", "The gap in r²SCAN is typically 20 to 30% too narrow, by our tests."], "caution": "Some of these results are doubtful; see the notes after them.", "structure": {"cell": {"a": 12.982, "b": 10.108, "c": 6.636, "beta": 90.79}, "sites": [["Ca", "4e", 0, 0.0988, 0.25], ["Ca", "8f", 0.1214, 0.372, 0.9758], ["Al", "8f", 0.2038, 0.1241, 0.5891], ["As", "8f", 0.1115, 0.3294, 0.4763], ["As", "8f", 0.1544, 0.088, 0.9381]], "relaxed_in": "r²SCAN", "starting_structure": "a calculated one from the Materials Project"}, "values": {"host_band_gap_eV": 1.73, "stable_charges": [1, -1], "further_charges_may_be_stable": true, "transition_levels": [{"charges": "+1/-1", "above_valence_band_eV": 1.21, "below_conduction_band_eV": 0.52}], "formation_energy_with_fermi_level_at_valence_band_top_eV": {"+1": 0.77, "0": 2.05, "-1": 3.19}, "formation_energy_with_fermi_level_in_mid_gap_eV": 1.63, "growth_for_these_energies": {"favours_the_defect": "most", "chemical_potentials_from_elements_at_0_K_eV": {"O": -5.51, "As": -1.46}, "in_equilibrium_with": ["elemental Al", "solid Ca₃AlAs₃ from the Materials Project", "solid Al₂O₃ from the Materials Project"]}, "capture_of_a_carrier": {"charge_before": -1, "captures": "hole", "zero_phonon_line_eV": 1.13, "relaxation_energy_eV": 0.58, "mean_phonon_energy_meV": 34, "huang_rhys_factor": 17.2, "classical_barrier_to_nonradiative_capture_eV": 0.13, "emission_peak_if_radiative_eV": 0.55, "emission_width_at_300_K_eV": 0.44}}, "ground_state": {"method": "r²SCAN", "program": "our DFT code", "energy_above_hull_meV_per_atom": 0, "magnetic_order": "none"}, "notes_on_the_results": {"notes": ["Aligned by the mean electrostatic potential, HSE06's valence-band top lies 0.18 eV below r²SCAN's, and its conduction-band bottom 0.11 eV above r²SCAN's, whose gap is 1.44 eV with the supercell's settings. Unless it is said below, a deep level stays put while those edges move, so its depth changes by that edge's shift.", "The level (+1/−1) takes more than one electron at once, but there the charge 0 lies 0.08 eV higher, so near that a negative U isn't shown.", "At a charge of +1, it has 2 Al at 1.81 Å and 1 Ca at 2.66 Å, where As had 2 Al at 2.44 Å and 4 Ca at 2.90 to 3.01 Å (of which 3 Ca are now 3.30 to 3.57 Å away), and lies 0.6 Å off the site. At a charge of −1, it has 2 Al at 1.81 to 1.90 Å and 2 Ca at 2.29 to 2.52 Å, where As had 2 Al at 2.44 Å and 4 Ca at 2.90 to 3.01 Å (of which 2 Ca are now 3.81 to 4.02 Å away), and lies 1.0 Å off the site, and one Al atom has moved 1.1 Å towards the defect's site.", "At a charge of −1 the defect can capture a hole from the valence-band top, which frees 1.13 eV. The atoms then move, by 5.7 amu^½ Å in mass-weighted distance, and give 0.58 eV to phonons, so the emission peaks at 0.55 eV. Of that relaxation, 0.09 eV is the correction for the cell's size, mostly for the ions' polarisation beyond it. The motion and its forces are only those within the cell. By the forces that set off that motion, the phonons' mean energy is 34 meV, and so the Huang–Rhys factor is 17. That makes the band 0.33 eV wide at half its height in the cold, and 0.44 eV at 300 K. The two states' parabolas cross 0.13 eV up, which is the classical barrier to capture without light. Any error in HSE06's gap passes into these energies. This capture is at the level (0/−1), 1.13 eV above the valence-band top and 0.60 eV below the conduction-band bottom. That isn't among the levels above, since the state at a charge of 0 misses being stable by 0.08 eV where it comes nearest. In that state, with one unpaired electron and 54% of the atoms' spin on one Al, one O and one Ca, it has 2 Al at 1.80 to 1.86 Å and 1 Ca at 2.31 Å, where As had 2 Al at 2.44 Å and 4 Ca at 2.90 to 3.01 Å (of which 3 Ca are now 3.16 to 3.76 Å away), and lies 0.8 Å off the site. Stiff modes rule the phonons' mean energy, so the Huang–Rhys factor is a lower bound. In our tests in GaN, this method's emission peaks were 0.15 to 0.9 eV too low.", "Another form of this crystal is 4 meV per atom lower, so this one may be unstable to a distortion that this supercell can't hold."]}, "run_times": {"this_property": ["Our DFT code, r²SCAN single point (18 atoms, 24 k-points): 9 s on 4 vCPUs (AMD EPYC).", "Our DFT code, HSE06 single point with band energies (18 atoms, 36 k-points, bands at 1 k-point): 2.3 min on 32 vCPUs (AMD EPYC).", "Our DFT code, r²SCAN single point with band energies (18 atoms, 50 k-points, bands at 4 k-points): 15 s on 4 vCPUs (AMD EPYC).", "Our DFT code, r²SCAN DFPT Γ-point phonons, permittivity and Born charges with their ground state (18 atoms, 54 k-points, further k-points of its own for the field's response): 3.0 min on 16 vCPUs (AMD EPYC).", "pydefect, finite-size charge corrections, 11 runs: 2 to 4 s each on 4 vCPUs, summing to 25 s.", "Its runs, timed or not, include those on the perfect crystal, and any on an element, but not those behind its hull of competing phases."]}}